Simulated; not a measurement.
{"formula": "LiOsF6", "space_group": "R-3", "property": "magnetic ordering temperature, exchange couplings and magnons", "method": {"name": "r²SCAN fit to collinear orders' energies, with a classical Monte Carlo", "program": "The DFT code and UppASD 6.0.2", "known_error": "On insulators in our tests, it came within a quarter of the measured ordering temperature for 8 of 17, and was mostly too high."}, "notes": ["These values belong to the calculated collinear order, which may well not be the real one, and another order would have others.", "The couplings are from the energies of collinear orders, with the relaxed crystal held. 18 runs were made, in cells of up to 32 atoms. The k-meshes have 24 to 60 points.", "The model leaves out anisotropy, which can hold a collinear order against a small gain.", "The Curie–Weiss temperature is much rougher than an ordering temperature, and can have the wrong sign where couplings compete.", "A coupling's neighbours are the number of such pairs that an atom of its first site has, on average.", "With the same couplings, quantum spins S would have mean-field and Curie–Weiss temperatures (S + 1)/S times as large as these classical ones.", "The values leave out spin–orbit coupling.", "The remaining notes are on the crystal's structure and ground state.", "With spin–orbit coupling a gap in r²SCAN is usually too narrow, so it needn't be nearer the real one than the gap without.", "The magnetic orders were compared without spin–orbit coupling, which is strong on Os, and can change which is lowest.", "r²SCAN can choose the wrong magnetic order, or give one to a crystal that really has none."], "caution": "Some of these results are doubtful; see the notes after them.", "structure": {"cell": {"a": 5.052, "c": 13.583}, "sites": [["Li", "3a", 0, 0, 0], ["Os", "3b", 0, 0, 0.5], ["F", "18f", 0.0117, 0.3822, 0.2471]], "relaxed_in": "r²SCAN", "starting_structure": "a calculated one from the Materials Project"}, "values": {"neel_temperature_K": null, "mean_field_temperature_K": null, "curie_weiss_temperature_K": -11, "model_keeps_the_order": false, "magnon_bandwidth_meV": null, "mean_spins_with_what_they_induce_μB": {"Os": 3.0}, "chief_couplings": [{"pair": "Os–Os", "distance_Å": 5.05, "neighbours": 6, "spins": "67% opposed", "J_meV": -0.19}, {"pair": "Os–Os", "distance_Å": 5.39, "neighbours": 6, "spins": "67% opposed", "J_meV": -0.28}, {"pair": "Os–Os", "distance_Å": 7.38, "neighbours": 6, "spins": "parallel", "J_meV": -0.01}, {"pair": "Os–Os", "distance_Å": 8.75, "neighbours": 6, "spins": "67% opposed", "J_meV": 0.0}]}, "ground_state": {"method": "r²SCAN", "program": "dft", "energy_above_hull_meV_per_atom": 0, "magnetic_order": "antiferromagnetic"}, "notes_on_the_results": {"notes": ["They are fitted to E = −Σ J e·e over pairs of unit vectors, so a positive J favours parallel spins. There are 6 couplings, out to 8.9 Å, which take in those of longer bonds. Of the couplings, 2 are too small to tell from none, and taken as none. The fit misses the energies by 0.00 meV per spin, where those energies span 1.9 meV per spin.", "All of one atom's couplings add up to: Os +0.91 meV. In such a sum each counts as positive where it favours this order. In the model, parallel spins lie 1.9 meV per spin above this order, with the structure held.", "Cooled in UppASD, the model ends in a spiral or canted state, 0.03 meV per spin below this order. That gain is 6.6% of the cooled state's energy. In that state the Os–Os pairs at 5.05 Å that are opposed in this order have a mean cosine of +0.26, and the Os–Os pairs at 5.39 Å that are parallel in this order have a mean cosine of −1.00.", "In a classical Monte Carlo (UppASD) the cooled state orders at 1.2 K, against 3.8 K in mean field. Since that state isn't the collinear order that was calculated, neither of its temperatures is given as a value. In one direction the order has next to no stiffness, so the Monte Carlo's figure depends much on the shape of the sample that was simulated, and isn't given as a value.", "The remaining notes are on the crystal's structure and ground state.", "Without a U, the gap in r²SCAN of a compound with moments on an open d shell can be several times too narrow."]}, "run_times": {"this_property": ["r²SCAN single point, 16 runs (spin-polarised): from 6 s (16 atoms, 54 k-points) to 11 s (32 atoms, 30 k-points) on 16 vCPUs (AMD EPYC), summing to 2.3 min.", "r²SCAN single point, 2 runs (16 atoms, 49 k-points, spin-polarised): 7 to 10 s each on 4 vCPUs (AMD EPYC).", "UppASD, classical Heisenberg Monte Carlo temperature scan with the model's ground state (2 spins and 24 couplings per cell, supercells of some thousands of spins): 24 s on 16 vCPUs (AMD EPYC).", "Together these used 44 vCPU-minutes."]}}